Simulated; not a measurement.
{"formula": "Al2S3", "space_group": "C2/m", "property": "Bader charges", "method": {"name": "r²SCAN, with Bader's analysis of the density", "program": "our DFT code", "known_error": "In our tests on over 100 crystals, our DFT code's and VASP's mean charges of an element differed by 0.01 e in the median, and by about 0.3 e at most, in perchlorates, where our DFT code's match a calculation with all the electrons."}, "notes": ["A Bader charge is not an oxidation state: in a salt it's usually smaller, and in an alloy it also counts how the atoms share the space.", "Our own script averages the atoms' charges, and gives any maximum of the density on a bond between two like atoms of a non-metal or metalloid to those atoms.", "The remaining notes are on the crystal's structure and ground state.", "The gap in r²SCAN is typically 20 to 30% too narrow, by our tests."], "caution": "The crystal's structure or ground state is in some doubt; see the notes after the results.", "structure": {"cell": {"a": 6.029, "b": 10.427, "c": 6.093, "beta": 109.97}, "sites": [["Al", "2a", 0, 0, 0], ["Al", "2d", 0, 0.5, 0.5], ["Al", "4g", 0, 0.3442, 0], ["S", "4i", 0.2619, 0, 0.7453], ["S", "8j", 0.2472, 0.3403, 0.7729]], "relaxed_in": "r²SCAN", "starting_structure": "a calculated one from the Alexandria database"}, "values": {"mean_charges_e": {"Al": 2.37, "S": -1.58}, "mean_basin_volumes_Å3": {"Al": 4.7, "S": 26.9}}, "ground_state": {"method": "r²SCAN", "program": "our DFT code", "energy_above_hull_meV_per_atom": 54, "magnetic_order": "none"}, "notes_on_the_results": {"notes": ["The remaining notes are on the crystal's structure and ground state.", "The crystal lies 54 meV per atom above another structure of this formula, one from the Materials Project in space group I4_1/amd."]}, "run_times": {"this_property": ["Our DFT code, r²SCAN single point with Bader charges (10 atoms, 6×6×6 k-mesh): 22 s on 4 vCPUs (Intel Xeon)."]}}